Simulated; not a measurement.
{"material": "Ag(111) on LaOCl(001) (matlockite structure)", "family": "metal films on oxides and halides", "design": {"metal": "Ag(111)", "substrate": "LaOCl(001)"}, "interface": "Ag(111) on LaOCl(001) (matlockite structure)", "metal_structure": "fcc", "model": "A clean film on a clean face, at 0 K. It is strained to a common cell with at least six of its atoms to a layer, and never to a smaller one or a multiple of that, even where the two lattices match, so it usually meets the face at many different sites. The work of adhesion is the work to part them, or twice the metal's surface energy if that is less. The contact angle follows from it by the Young–Dupré equation.", "method": "r²SCAN+rVV10 with PAW at 450 eV, in the DFT code. The learned potential PET-MAD searched for the face's reconstruction and the film's placing, and DFT relaxed the lowest that it found, with the ceramic's lower half held and the film's outer layers rigid. There is no dipole correction. Each material's crystal and surface energy, and an insulator's band edges, were calculated once beforehand, and aren't among this design's timed runs.", "check_against_measurements": {"summary": "The work of adhesion was compared with published wetting, mostly read at second hand (Harding 1970, Ogino 1973, Li 1992, Gladkikh 2015, and others). Nearly all is of liquid drops, whose works were divided by 0.78, the median ratio of the liquids' measured tensions to the calculated surface energies. On 46 pairs, changes were 0.73 J/m² off, against 0.84 for predicting none, but changes of substrate alone were no better than predicting none, and Fe, Co and Ni on silica came out about 1 J/m² too low. So the least change is supported only for a change of metal. A single contact angle, fitted to all pairs, does better, at 0.60. Pairs that reacted in the laboratory were left out, though some are allowed here, such as Ti on MgO. The angle was not scored, and the height and the barrier are unchecked. Three pairs that were found later, on Y₂O₃ and BaTiO₃, were missed by 0.4 to 0.6 J/m², and leave those figures nearly as they are. Only 16 of the listed crystals were compared, so the rest are unchecked, as are films of Sb, Bi and compounds.", "properties": {"work of adhesion": {"bar": "missed, with an error in a change of 0.73 J/m² where at most 0.45 was allowed, and 73% of signs right where 80% were needed", "least_change_taken_as_resolved": "0.8 J/m²"}}, "failed": {"a work of adhesion's change between two substrates": "an error in a change of 0.68 J/m², against a bar of 0.45 and 0.60 for predicting no change"}}, "work_of_adhesion_J_per_m2": 0.39, "work_to_part_J_per_m2": 0.39, "work_to_part_before_sides_relax_J_per_m2": 0.39, "work_to_part_by_PET_MAD_J_per_m2": 0.16, "given_back_as_sides_relax_J_per_m2": {"film": 0.0, "ceramic": 0.0}, "contact_angle_degrees": 133, "metal_surface_energy_J_per_m2": 1.24, "ceramic_surface_energy_mean_of_both_faces_J_per_m2": 0.38, "first_layer_above_highest_ceramic_atom_angstrom": 2.96, "first_layer_to_nearest_ceramic_atom": {"Ag–Cl": {"least_angstrom": 2.95, "mean_angstrom": 3.41, "film_atoms": 12, "film_atoms_near_the_least": 3, "near_means_within_angstrom": 0.35}, "Ag–La": {"least_angstrom": 4.36, "mean_angstrom": 4.64, "film_atoms": 12, "film_atoms_near_the_least": 8, "near_means_within_angstrom": 0.35}, "Ag–O": {"least_angstrom": 5.54, "mean_angstrom": 5.69, "film_atoms": 12, "film_atoms_near_the_least": 11, "near_means_within_angstrom": 0.35}}, "in_the_top_angstrom_of_a_cell_of_the_bare_face": "1 Cl", "area_angstrom2": 84.1, "film_principal_strains": [0.0064, -0.0316], "angle_as_laid_between_film_shortest_in_plane_bond_and_face_shortest_repeat_degrees": 14.0, "k_mesh": [5, 2, 1], "electron_barrier_with_HSE06_edges_eV": 1.63, "ceramic_HSE06_gap_on_its_mesh_eV": 5.64, "barrier_range_over_the_middle_atoms_eV": 0.06, "barrier_definition": "The bulk's HSE06 conduction edge, lined up on the electrostatic potential at the slab's middle atoms, less the slab's r²SCAN+rVV10 Fermi level. The range is the span of those atoms' line-ups. That span is between single sites of a thin, relaxed slab, and isn't the mean's error. In 173 test designs the innermost atoms alone moved the mean by at most about 0.25 eV.", "bulk_HSE06_and_r2SCAN_edges_seconds_on_16_CPUs": 13, "crystals": ["LaOCl is indexed in P4/nmm, with a = 4.102 Å, c = 6.897 Å, as DFT relaxed it. It started from the Crystallography Open Database's entry 2101549, which PET-MAD relaxed first."], "structure_relaxed_by_PET_MAD": {"cell_angstrom": [[4.102, 4.102, 0.0], [-8.203, 12.305, 0.0], [0.0, 0.0, 33.231]], "elements": ["Cl", "Cl", "Cl", "Cl", "Cl", "La", "La", "La", "La", "La", "O", "O", "O", "O", "O", "O", "O", "O", "O", "O", "La", "La", "La", "La", "La", "Cl", "Cl", "Cl", "Cl", "Cl", "Cl", "Cl", "Cl", "Cl", "Cl", "La", "La", "La", "La", "La", "O", "O", "O", "O", "O", "O", "O", "O", "O", "O", "La", "La", "La", "La", "La", "Cl", "Cl", "Cl", "Cl", "Cl", "Ag", "Ag", "Ag", "Ag", "Ag", "Ag", "Ag", "Ag", "Ag", "Ag", "Ag", "Ag", "Ag", "Ag", "Ag", "Ag", "Ag", "Ag", "Ag", "Ag", "Ag", "Ag", "Ag", "Ag", "Ag", "Ag", "Ag", "Ag", "Ag", "Ag", "Ag", "Ag", "Ag", "Ag", "Ag", "Ag", "Ag", "Ag", "Ag", "Ag", "Ag", "Ag", "Ag", "Ag", "Ag", "Ag", "Ag", "Ag"], "positions_angstrom": [[-2.052, 8.202, 5.5], [-2.052, 12.303, 5.5], [-6.153, 12.303, 5.5], [2.05, 4.1, 5.5], [-2.052, 4.1, 5.5], [-4.103, 10.253, 6.896], [-4.103, 14.354, 6.896], [-0.002, 2.05, 6.896], [-0.002, 6.151, 6.896], [-0.002, 10.253, 6.896], [-4.103, 8.202, 8.108], [-4.103, 12.303, 8.108], [4.1, 4.1, 8.108], [-0.002, 4.1, 8.108], [-0.002, 8.202, 8.108], [-2.052, 10.253, 8.108], [-6.154, 10.253, 8.108], [2.049, 2.05, 8.108], [2.049, 6.151, 8.108], [-2.052, 6.151, 8.108], [-2.052, 8.202, 9.319], [-2.052, 12.303, 9.319], [-6.154, 12.303, 9.319], [2.049, 4.1, 9.319], [-2.052, 4.1, 9.319], [-4.102, 10.254, 10.651], [-4.102, 14.355, 10.651], [0.0, 2.051, 10.651], [0.0, 6.152, 10.651], [-4.102, 6.152, 10.651], [-2.046, 8.199, 12.506], [-2.05, 12.304, 12.505], [-6.156, 12.309, 12.507], [2.048, 4.104, 12.514], [-2.046, 4.097, 12.514], [-4.1, 10.253, 13.823], [-4.102, 14.356, 13.834], [-0.0, 2.051, 13.846], [0.005, 6.148, 13.845], [0.005, 10.25, 13.833], [-4.096, 8.205, 15.056], [-4.097, 12.302, 15.058], [4.104, 4.099, 15.069], [0.006, 4.1, 15.086], [0.007, 8.202, 15.068], [-2.048, 10.251, 15.055], [-6.146, 10.252, 15.057], [2.057, 2.051, 15.068], [2.056, 6.15, 15.084], [-2.046, 6.149, 15.066], [-2.05, 8.205, 16.261], [-2.046, 12.304, 16.251], [-6.145, 12.301, 16.26], [2.058, 4.097, 16.279], [-2.052, 4.106, 16.276], [-4.101, 10.25, 17.678], [-4.079, 14.336, 17.675], [0.03, 2.019, 17.681], [-0.02, 6.172, 17.681], [-0.014, 10.27, 17.665], [-2.822, 15.087, 20.56], [-2.134, 12.344, 20.562], [-9.656, 21.907, 20.571], [-6.91, 21.221, 20.57], [-6.239, 18.499, 20.565], [-5.566, 15.775, 20.571], [-0.779, 17.131, 20.564], [-0.087, 14.399, 20.537], [-7.598, 23.965, 20.566], [-4.874, 23.287, 20.541], [-4.191, 20.548, 20.565], [-3.503, 17.813, 20.535], [-2.332, 16.639, 22.961], [-1.64, 13.902, 22.966], [-9.16, 23.468, 22.978], [-6.425, 22.788, 22.974], [-5.744, 20.051, 22.978], [-5.058, 17.318, 22.974], [-4.373, 14.58, 22.981], [0.406, 15.948, 22.967], [-7.118, 25.526, 22.968], [-8.48, 20.732, 22.974], [-3.694, 22.103, 22.98], [-3.011, 19.366, 22.974], [-1.828, 18.183, 25.378], [-1.144, 15.449, 25.378], [-0.46, 12.714, 25.378], [-5.929, 24.335, 25.378], [-5.246, 21.601, 25.378], [-4.562, 18.867, 25.378], [-3.878, 16.132, 25.378], [-3.195, 13.398, 25.378], [-2.511, 10.664, 25.378], [-7.98, 22.285, 25.378], [-7.296, 19.55, 25.378], [-6.613, 16.816, 25.378], [-2.739, 14.993, 27.73], [-2.055, 12.259, 27.73], [-9.575, 21.829, 27.73], [-6.84, 21.145, 27.73], [-6.157, 18.411, 27.73], [-5.473, 15.677, 27.73], [-0.688, 17.044, 27.73], [-0.005, 14.31, 27.73], [-7.524, 23.88, 27.73], [-4.79, 23.196, 27.73], [-4.106, 20.462, 27.73], [-3.423, 17.727, 27.73]]}, "structure_relaxed_by_DFT": {"cell_angstrom": [[4.102, 4.102, 0.0], [-8.203, 12.305, 0.0], [0.0, 0.0, 33.231]], "elements": ["Cl", "Cl", "Cl", "Cl", "Cl", "La", "La", "La", "La", "La", "O", "O", "O", "O", "O", "O", "O", "O", "O", "O", "La", "La", "La", "La", "La", "Cl", "Cl", "Cl", "Cl", "Cl", "Cl", "Cl", "Cl", "Cl", "Cl", "La", "La", "La", "La", "La", "O", "O", "O", "O", "O", "O", "O", "O", "O", "O", "La", "La", "La", "La", "La", "Cl", "Cl", "Cl", "Cl", "Cl", "Ag", "Ag", "Ag", "Ag", "Ag", "Ag", "Ag", "Ag", "Ag", "Ag", "Ag", "Ag", "Ag", "Ag", "Ag", "Ag", "Ag", "Ag", "Ag", "Ag", "Ag", "Ag", "Ag", "Ag", "Ag", "Ag", "Ag", "Ag", "Ag", "Ag", "Ag", "Ag", "Ag", "Ag", "Ag", "Ag", "Ag", "Ag", "Ag", "Ag", "Ag", "Ag", "Ag", "Ag", "Ag", "Ag", "Ag", "Ag"], "positions_angstrom": [[-2.052, 8.202, 5.5], [-2.052, 12.303, 5.5], [-6.153, 12.303, 5.5], [2.05, 4.1, 5.5], [-2.052, 4.1, 5.5], [-4.103, 10.253, 6.896], [-4.103, 14.354, 6.896], [-0.002, 2.05, 6.896], [-0.002, 6.151, 6.896], [-0.002, 10.253, 6.896], [-4.103, 8.202, 8.108], [-4.103, 12.303, 8.108], [4.1, 4.1, 8.108], [-0.002, 4.1, 8.108], [-0.002, 8.202, 8.108], [-2.052, 10.253, 8.108], [-6.154, 10.253, 8.108], [2.049, 2.05, 8.108], [2.049, 6.151, 8.108], [-2.052, 6.151, 8.108], [-2.052, 8.202, 9.319], [-2.052, 12.303, 9.319], [-6.154, 12.303, 9.319], [2.049, 4.1, 9.319], [-2.052, 4.1, 9.319], [-4.102, 10.254, 10.651], [-4.102, 14.355, 10.651], [0.0, 2.051, 10.651], [0.0, 6.152, 10.651], [-4.102, 6.152, 10.651], [-2.05, 8.202, 12.482], [-2.05, 12.304, 12.481], [-6.152, 12.304, 12.481], [2.05, 4.102, 12.482], [-2.05, 4.1, 12.483], [-4.101, 10.253, 13.81], [-4.1, 14.354, 13.81], [0.0, 2.05, 13.813], [0.001, 6.151, 13.814], [0.001, 10.253, 13.812], [-4.101, 8.202, 15.027], [-4.101, 12.304, 15.027], [4.102, 4.1, 15.027], [0.0, 4.1, 15.032], [0.001, 8.202, 15.029], [-2.05, 10.252, 15.028], [-6.152, 10.253, 15.027], [2.052, 2.05, 15.028], [2.052, 6.151, 15.032], [-2.051, 6.151, 15.029], [-2.05, 8.202, 16.241], [-2.05, 12.304, 16.238], [-6.152, 12.304, 16.24], [2.053, 4.099, 16.241], [-2.051, 4.102, 16.243], [-4.103, 10.254, 17.588], [-4.098, 14.353, 17.604], [0.009, 2.041, 17.596], [-0.006, 6.158, 17.6], [-0.003, 10.256, 17.604], [-2.807, 15.074, 20.566], [-2.125, 12.335, 20.599], [-9.646, 21.901, 20.569], [-6.902, 21.212, 20.58], [-6.227, 18.489, 20.574], [-5.553, 15.763, 20.587], [-0.763, 17.118, 20.568], [-0.075, 14.386, 20.539], [-7.591, 23.958, 20.568], [-4.867, 23.279, 20.552], [-4.178, 20.538, 20.575], [-3.487, 17.798, 20.548], [-2.323, 16.629, 22.931], [-1.633, 13.896, 22.938], [-9.151, 23.457, 22.943], [-6.42, 22.779, 22.938], [-5.736, 20.042, 22.942], [-5.05, 17.313, 22.94], [-4.368, 14.573, 22.943], [0.411, 15.939, 22.938], [-7.11, 25.518, 22.934], [-8.472, 20.726, 22.938], [-3.689, 22.097, 22.942], [-3.006, 19.356, 22.941], [-1.839, 18.19, 25.29], [-1.155, 15.456, 25.29], [-0.472, 12.722, 25.29], [-5.94, 24.343, 25.29], [-5.257, 21.608, 25.29], [-4.573, 18.874, 25.29], [-3.89, 16.14, 25.29], [-3.206, 13.405, 25.29], [-2.522, 10.671, 25.29], [-7.991, 22.292, 25.29], [-7.308, 19.558, 25.29], [-6.624, 16.823, 25.29], [-2.75, 15.0, 27.643], [-2.067, 12.266, 27.643], [-9.586, 21.836, 27.643], [-6.852, 21.152, 27.643], [-6.168, 18.418, 27.643], [-5.485, 15.684, 27.643], [-0.7, 17.051, 27.643], [-0.016, 14.317, 27.643], [-7.535, 23.887, 27.643], [-4.801, 23.203, 27.643], [-4.117, 20.469, 27.643], [-3.434, 17.735, 27.643]]}, "run_times": ["search of a film's placings with PET-MAD (108 atoms): 50 s on 16 vCPUs (AMD EPYC).", "r²SCAN+rVV10 relaxation of a slab, 5 runs (48 to 108 atoms): 32 to 453 s each on 16 vCPUs (AMD EPYC).", "r²SCAN+rVV10 levels of a slab (108 atoms): 158 s on 16 vCPUs (AMD EPYC)."]}